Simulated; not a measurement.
{"formula": "YMgAuZn", "space_group": "F-43m", "property": "orbital make-up of the electronic states", "method": {"name": "r²SCAN, with Löwdin's projections of the states", "program": "our DFT code", "known_error": "In our tests on 61 crystals, our DFT code and VASP agreed within 0.05 eV on a centre and 1 point on a share nine times in ten, but another choice of orbitals often changes a share by 10 to 60% of itself, and typically moves a centre by 0.1 eV, or by 0.3 for an early metal's d and 0.7 for a metal's p."}, "notes": ["Our DFT code projects the states on free atoms' orbitals, made orthogonal by Löwdin's method, and our own script averages over energy, so counts and shares are approximate.", "A shell's centre is the mean energy of the middle 80% of its filled states, over all its element's atoms, and its marks are the means around their 10% and 90% points. Its count includes its share of the bonds, so a formally empty shell has one too.", "In our tests against measurement (in arXiv:1505.05245 and arXiv:2007.11150), r²SCAN put the d states of Zn and Cd 1.6 to 3.2 eV too high.", "Energies are from the Fermi level, and states are counted down to −12 eV, or −17 for Y 4d and Zn 3d. A shell may have gaps between its marks, so its centre is a mean and needn't be a level. Weight in a distant band can pull a mark far out, and the centre too.", "Densities of states are of both spins, and are converged to about 5%, except beside narrow peaks and in dips. Those at the Fermi level are averaged over about 0.1 eV, so beside a steep edge they take in its tail.", "The rest of the states lies in shells that aren't named, such as most elements' outer s, or in no orbital, as between the atoms. Most metals' empty p shells aren't projected on, so their neighbours' counts and shares take in part of that weight.", "The d shell of Y is wide enough to take in part of the neighbours' states, so its weight in the filled states and at the Fermi level can be too high.", "These states are calculated without spin–orbit coupling, which would split Au 5d."], "values": {"filled_shells": {"Y 4d": {"electrons_per_atom": 2.9, "centre_eV": -2.1, "lower_mark_eV": -5.4, "upper_mark_eV": -0.2}, "Au 5d": {"electrons_per_atom": 9.6, "centre_eV": -4.86, "lower_mark_eV": -5.4, "upper_mark_eV": -4.2}, "Zn 3d": {"electrons_per_atom": 10.0, "centre_eV": -7.37, "lower_mark_eV": -7.4, "upper_mark_eV": -7.3}}, "states_at_the_fermi_level_per_eV_per_atom": 0.48, "mean_states_per_eV_per_atom_in_ranges_from_the_fermi_level": {"−1.5 to 0 eV": 0.5, "−0.3 to 0 eV": 0.58, "0 to 0.3 eV": 0.35, "0 to 1.5 eV": 0.29}, "shares_at_the_fermi_level_percent": {"Y 4d": 58, "Au 5d": 4, "Zn 3d": 1, "the rest": 37}, "states_at_the_fermi_level_per_eV_per_atom_of_its_element": {"Y 4d": 1.11, "Au 5d": 0.084, "Zn 3d": 0.011}}, "structure": {"cell": {"a": 6.842}, "sites": [["Y", "4a", 0, 0, 0], ["Mg", "4b", 0.5, 0.5, 0.5], ["Au", "4c", 0.25, 0.25, 0.25], ["Zn", "4d", 0.75, 0.75, 0.75]], "relaxed_in": "r²SCAN", "starting_structure": "a calculated one from the Alexandria database"}, "ground_state": {"method": "r²SCAN", "program": "our DFT code", "energy_above_hull_meV_per_atom": 24, "magnetic_order": "none"}, "notes_on_the_results": {"notes": ["Within 1.5 eV of the Fermi level the density of states, per eV and atom and averaged over about 0.1 eV, is highest (0.71) at −0.65 eV. It stays above half of that from −1.13 to +0.13 eV. Within 1.5 eV of the Fermi level it is lowest (0.19) at the upper end of that range."]}, "run_times": {"this_property": ["Our DFT code, r²SCAN single point with density of states (4 atoms, 9×9×9 k-mesh, 17×17×17 k-mesh for the density of states): 19 s on 4 vCPUs (AMD EPYC)."]}}